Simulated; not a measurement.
{"formula": "Cs3Fe2F9", "space_group": "P6_3/mmc", "property": "Bader charges", "method": {"name": "r²SCAN+U (U = 2.5 eV on Fe), with Bader's analysis of the density", "program": "our DFT code", "known_error": "In our tests on over 100 crystals, our DFT code's and VASP's mean charges of an element differed by 0.01 e in the median, and by about 0.3 e at most, in perchlorates, where our DFT code's match a calculation with all the electrons."}, "notes": ["A Bader charge is not an oxidation state: in a salt it's usually smaller, and in an alloy it also counts how the atoms share the space.", "Our own script averages the atoms' charges, and gives any maximum of the density on a bond between two like atoms of a non-metal or metalloid to those atoms.", "The remaining notes are on the crystal's structure and ground state.", "The crystal's relaxation began in space group P-62c with 28 atoms in the primitive cell, and ended within 0.03 Å of the higher symmetry of space group P6_3/mmc.", "In our tests on five chlorides and bromides, the gap in r²SCAN with a U was up to 1.5 eV too narrow. We have tested no fluoride, whose gap may be several eV too narrow.", "r²SCAN+U can choose the wrong magnetic order, or give one to a crystal that really has none."], "caution": "The crystal's structure or ground state is in some doubt; see the notes after the results.", "values": {"mean_charges_e": {"Cs": 0.94, "Fe": 2.09, "F": -0.78}, "mean_basin_volumes_Å3": {"Cs": 33.9, "Fe": 7.5, "F": 15.5}}, "structure": {"cell": {"a": 6.34, "c": 14.755}, "sites": [["Cs", "2c", "1/3", "2/3", 0.25], ["Cs", "4f", "1/3", "2/3", 0.5687], ["Fe", "4e", 0, 0, 0.1513], ["F", "6h", 0.867, 0.734, 0.25], ["F", "12k", 0.151, 0.302, 0.093]], "relaxed_in": "r²SCAN+U (U = 2.5 eV on Fe)", "starting_structure": "a calculated one from the Materials Project"}, "ground_state": {"method": "r²SCAN+U", "program": "our DFT code", "energy_above_hull_meV_per_atom": 0, "magnetic_order": "antiferromagnetic", "kind_of_order_is_decided_in_this_method": false}, "notes_on_the_results": {"notes": ["The remaining notes are on the crystal's structure and ground state.", "The magnetic order is undecided, since the lowest states are too close to rank with confidence."]}, "run_times": {"this_property": ["Our DFT code, r²SCAN+U single point with Bader charges (28 atoms, 108 k-points, spin-polarised): 48 s on 16 vCPUs (AMD EPYC)."]}}